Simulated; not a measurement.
{"material": "amorphous SiO₂/largely crystalline HfO₂ with an oxide layer of 75% Li and 25% Ga", "family": "dipole layers between amorphous silica and largely crystalline hafnia", "design": {"dopant": "Li", "codopant": "Ga", "share": 25}, "added_cations_1e14_per_cm2": {"Ga": 1.81, "Li": 5.44}, "method": "Learned potentials made this structure. NEP89 quenched the two films, and PET-MAD relaxed them, and then, with every mass set to 25 u, melted the middle of the stack at 5000 K, held it at 3200 K for 4.5 ps, cooled it to 1400 K in 9 ps and then to 100 K, and relaxed it. r²SCAN at 500 eV (PAW, Γ point, dipole correction) then relaxed it for up to 12 steps, towards 0.12 eV/Å. Atoms tagged 0 stayed where the potentials put them, and those tagged 2 moved as one body. The undoped stacks' and crystalline oxides' values were calculated beforehand in the DFT code, with the same PAW files. A threshold shift is the vacuum step of a blank, which is the same stack with a layer of HfO₂, less this stack's.", "check_against_measurements": "This method missed its check: for six elements, differences between mean shifts were 0.32 V off, where 0.25 was allowed and predicting no change gives 0.44. That supports a large change's direction, and not its size. The other quantities are unchecked. No measured shift was compared for Ga. No measured shift was compared for Li.", "limits": "There is no silicon channel, gate metal or fixed charge, and the layer was put at the interface by hand. The potentials have no explicit long-range electrostatics. PET-MAD's energies favour large dipoles more than r²SCAN's do, so it probably exaggerates differences between layers. The slab's free faces can set its gap. The melt's height is fixed by an assumed volume for each oxide, which the added thickness mostly repeats.", "note": "This is one small glass. Its step scatters from glass to glass by 0.6 to 1.2 V, depending on the layer, so only the mean of many is a prediction. A state's shares are as the DFT code divides it among the atoms, and another division would give other shares.", "zero_of_the_shifts": "The blank only adds HfO₂ to HfO₂, which should shift nothing, yet its vacuum step lies 0.26 ± 0.05 V from that of the stack with no layer, for an unknown cause. So the zero of these shifts is unsure by about that much, and those from the blank were mostly more negative than the measured ones.", "threshold_shift_of_all_cells_V": {"mean": -0.715, "standard_error": 0.075, "cells": 126, "mean_from_the_stack_with_no_layer": -0.449}, "r2SCAN": {"vacuum_step_hafnia_less_silica_eV": 0.339, "slab_gap_eV": 3.905, "highest_filled_state_shares": {"O": 0.95, "Si": 0.0, "Hf": 0.05, "Ga": 0.0, "Li": 0.0}, "lowest_empty_state_shares": {"O": 0.64, "Si": 0.2, "Hf": 0.01, "Ga": 0.09, "Li": 0.05}, "threshold_shift_V": -1.728, "largest_force_left_eV_per_angstrom": 0.094, "dopants": {"Ga": {"effective_coordination_number": 4.35, "oxygen_bond_angstrom": 1.91, "share_of_its_oxygens_on_Si": 0.38, "share_of_its_oxygens_on_Hf": 0.5}, "Li": {"effective_coordination_number": 3.16, "oxygen_bond_angstrom": 2.002, "share_of_its_oxygens_on_Si": 0.78, "share_of_its_oxygens_on_Hf": 0.5}}, "Si_O_Si_bridges": 42, "oxygens_on_one_Si": 12, "O_O_bonds": 0}, "structure_from_the_learned_potentials": {"cell_angstrom": [10.5, 10.5, 28.0], "elements": "O O O Si O O Si Si O O O O O O Si O O Si Si O O O Si O O Si Si Si Si O O O Si Si O O O O O O O O O Si O Si O O O O O O Si Si Si O Si O Si O Si O O Si O Si Si O O O O O O O Hf O O O Hf O O O Hf O O O O Hf Hf Hf O Hf Hf Hf O Hf Hf O Hf O Hf Hf O O O Hf Hf O O O O O Hf O O O Hf O O O Hf Hf O Hf O Hf Hf O O O O O O O O O Hf O O O O O O O O O Ga Ga Li Li O O Li Li O Li Li O", "tags": "00101011101100111000011000001111010101111000110011001100011111110000110021212221121112122211212111211121221221111212221222212111111222112222121211111111111111", "positions_angstrom": [[1.993, 1.491, 8.954], [4.124, 2.274, 7.557], [5.93, 8.592, 15.261], [9.264, 4.665, 6.033], [9.039, 8.928, 10.105], [5.684, 2.677, 5.526], [5.056, 10.33, 9.527], [3.847, 3.574, 11.402], [8.173, 0.702, 10.484], [8.797, 4.752, 7.587], [8.522, 7.381, 14.286], [1.264, 5.785, 9.763], [2.145, 7.383, 8.017], [10.11, 0.345, 8.709], [5.6, 5.392, 10.236], [9.972, 7.933, 12.259], [3.625, 3.255, 9.836], [0.971, 0.713, 7.947], [4.201, 2.12, 5.951], [4.209, 0.537, 5.589], [8.827, 8.846, 6.042], [3.786, 2.213, 12.227], [8.693, 10.253, 9.288], [0.707, 1.694, 6.664], [6.186, 9.282, 6.022], [2.077, 8.446, 6.784], [9.853, 7.606, 6.352], [4.667, 9.713, 6.41], [4.18, 0.639, 12.083], [7.404, 8.666, 12.275], [5.286, 4.346, 11.488], [6.52, 4.666, 9.1], [0.854, 7.152, 8.982], [8.742, 3.374, 11.614], [7.365, 2.613, 7.656], [4.073, 5.898, 9.85], [4.688, 10.034, 7.998], [4.96, 8.336, 12.322], [8.682, 4.685, 12.502], [0.943, 8.397, 9.993], [3.453, 10.347, 13.239], [10.065, 7.369, 7.979], [2.804, 2.816, 5.378], [7.881, 3.848, 8.574], [3.822, 10.5, 10.602], [6.799, 1.299, 11.096], [1.689, 9.894, 7.389], [1.978, 3.761, 7.655], [2.65, 4.606, 11.719], [6.447, 6.636, 10.824], [3.549, 8.567, 6.109], [7.71, 10.076, 8.046], [5.028, 9.683, 16.031], [2.63, 5.89, 10.693], [2.926, 2.761, 8.524], [8.186, 3.61, 5.36], [1.425, 3.113, 6.27], [6.015, 9.115, 10.033], [8.74, 8.522, 13.182], [9.081, 9.994, 13.745], [6.179, 8.148, 11.335], [0.746, 1.046, 14.679], [5.835, 1.267, 9.772], [10.383, 8.94, 11.049], [9.304, 6.249, 5.616], [7.235, 2.443, 6.034], [7.643, 9.903, 6.435], [7.726, 0.898, 5.744], [8.759, 3.501, 9.921], [2.465, 7.198, 11.551], [0.268, 4.088, 5.699], [0.856, 7.983, 5.801], [8.333, 4.719, 22.588], [3.416, 9.371, 16.053], [1.789, 2.966, 22.212], [3.73, 6.194, 16.792], [8.331, 1.22, 22.584], [0.317, 9.968, 20.826], [9.704, 8.217, 21.113], [4.236, 1.398, 18.941], [4.099, 8.113, 19.088], [0.315, 2.969, 20.825], [3.148, 9.755, 18.283], [5.144, 9.951, 17.647], [9.503, 2.931, 16.799], [3.04, 9.974, 20.629], [1.994, 0.932, 17.82], [1.79, 9.967, 22.214], [1.79, 6.466, 22.208], [7.04, 6.467, 22.216], [1.936, 8.071, 17.738], [8.403, 2.772, 18.454], [4.456, 8.219, 21.11], [8.81, 9.965, 18.27], [3.084, 8.219, 22.58], [5.558, 1.558, 17.388], [2.93, 6.456, 18.608], [8.965, 6.046, 16.702], [7.036, 2.966, 22.212], [9.649, 1.268, 19.058], [2.778, 2.95, 18.309], [8.37, 6.651, 18.515], [0.641, 1.218, 22.64], [4.187, 3.072, 16.863], [3.084, 4.716, 22.578], [9.703, 1.217, 21.113], [5.296, 4.869, 17.002], [5.892, 8.221, 22.64], [5.566, 2.966, 20.822], [10.013, 10.392, 16.808], [7.382, 0.962, 18.01], [3.521, 6.963, 14.288], [3.041, 8.291, 13.031], [3.042, 6.469, 20.624], [0.934, 5.884, 15.666], [5.568, 6.469, 20.826], [4.451, 1.216, 21.112], [0.643, 4.72, 22.638], [6.28, 5.411, 15.28], [8.291, 9.968, 20.629], [7.039, 9.967, 22.212], [9.702, 4.718, 21.113], [8.334, 8.217, 22.586], [2.244, 7.357, 15.73], [0.643, 8.215, 22.639], [0.14, 4.694, 17.04], [7.25, 7.091, 15.85], [1.573, 4.902, 18.484], [9.596, 8.192, 19.055], [9.31, 4.725, 18.893], [6.522, 6.265, 17.8], [8.29, 6.467, 20.63], [0.318, 6.467, 20.818], [5.892, 4.717, 22.637], [6.615, 3.37, 17.677], [5.398, 0.69, 15.529], [4.455, 4.717, 21.108], [5.89, 1.217, 22.639], [3.037, 2.963, 20.625], [3.082, 1.219, 22.588], [4.198, 4.724, 18.936], [8.288, 2.971, 20.628], [7.806, 8.418, 17.334], [5.57, 9.968, 20.82], [1.48, 8.649, 14.357], [7.278, 2.62, 11.861], [10.278, 0.843, 13.162], [0.469, 1.49, 16.559], [6.924, 4.787, 13.453], [0.43, 1.476, 10.6], [1.444, 3.108, 16.756], [9.936, 2.315, 12.033], [9.73, 5.921, 13.471], [6.056, 9.572, 13.552], [0.406, 10.357, 11.629], [2.404, 0.091, 14.787], [10.47, 9.646, 15.169], [5.844, 0.548, 12.221]]}, "structure_after_r2SCAN": {"cell_angstrom": [10.5, 10.5, 28.0], "elements": "O O O Si O O Si Si O O O O O O Si O O Si Si O O O Si O O Si Si Si Si O O O Si Si O O O O O O O O O Si O Si O O O O O O Si Si Si O Si O Si O Si O O Si O Si Si O O O O O O O Hf O O O Hf O O O Hf O O O O Hf Hf Hf O Hf Hf Hf O Hf Hf O Hf O Hf Hf O O O Hf Hf O O O O O Hf O O O Hf O O O Hf Hf O Hf O Hf Hf O O O O O O O O O Hf O O O O O O O O O Ga Ga Li Li O O Li Li O Li Li O", "tags": "00101011101100111000011000001111010101111000110011001100011111110000110021212221121112122211212111211121221221111212221222212111111222112222121211111111111111", "positions_angstrom": [[1.993, 1.491, 8.954], [4.124, 2.274, 7.557], [6.012, 8.178, 15.198], [9.264, 4.665, 6.033], [9.036, 8.906, 10.081], [5.684, 2.677, 5.526], [5.042, 10.293, 9.543], [3.822, 3.527, 11.415], [8.137, 0.666, 10.491], [8.797, 4.752, 7.587], [8.602, 7.17, 14.251], [1.246, 5.772, 9.746], [2.145, 7.383, 8.017], [10.11, 0.345, 8.709], [5.577, 5.349, 10.238], [9.988, 7.842, 12.197], [3.625, 3.221, 9.842], [0.971, 0.713, 7.947], [4.201, 2.12, 5.951], [4.209, 0.537, 5.589], [8.827, 8.846, 6.042], [3.749, 2.154, 12.223], [8.693, 10.246, 9.293], [0.707, 1.694, 6.664], [6.186, 9.282, 6.022], [2.077, 8.446, 6.784], [9.853, 7.606, 6.352], [4.667, 9.713, 6.41], [4.131, 0.562, 12.104], [7.423, 8.558, 12.281], [5.263, 4.3, 11.488], [6.522, 4.65, 9.102], [0.854, 7.152, 8.982], [8.76, 3.294, 11.614], [7.365, 2.613, 7.656], [4.057, 5.83, 9.813], [4.688, 10.034, 7.998], [4.958, 8.349, 12.355], [8.721, 4.588, 12.521], [0.946, 8.404, 9.971], [3.342, 10.27, 13.218], [10.065, 7.369, 7.979], [2.804, 2.816, 5.378], [7.881, 3.848, 8.574], [3.799, 10.462, 10.597], [6.762, 1.265, 11.101], [1.689, 9.894, 7.389], [1.978, 3.761, 7.655], [2.621, 4.569, 11.696], [6.394, 6.602, 10.831], [3.549, 8.567, 6.109], [7.71, 10.076, 8.046], [5.102, 9.257, 15.954], [2.623, 5.852, 10.668], [2.926, 2.761, 8.524], [8.186, 3.61, 5.36], [1.425, 3.113, 6.27], [6.001, 9.077, 10.05], [8.762, 8.337, 13.166], [9.065, 9.816, 13.754], [6.16, 8.114, 11.368], [0.748, 0.787, 14.683], [5.813, 1.237, 9.772], [10.372, 8.896, 11.036], [9.304, 6.249, 5.616], [7.235, 2.443, 6.034], [7.643, 9.903, 6.435], [7.726, 0.898, 5.744], [8.754, 3.462, 9.916], [2.503, 7.194, 11.481], [0.268, 4.088, 5.699], [0.856, 7.983, 5.801], [8.414, 4.305, 22.513], [3.497, 8.975, 15.922], [1.87, 2.552, 22.137], [3.783, 5.761, 16.672], [8.412, 0.806, 22.509], [0.398, 9.554, 20.752], [9.785, 7.803, 21.039], [4.336, 1.014, 18.856], [4.186, 7.705, 19.004], [0.396, 2.555, 20.75], [3.216, 9.334, 18.219], [5.192, 9.561, 17.559], [9.564, 2.535, 16.75], [3.121, 9.56, 20.554], [2.076, 0.508, 17.753], [1.87, 9.553, 22.14], [1.871, 6.052, 22.133], [7.121, 6.053, 22.141], [2.03, 7.66, 17.642], [8.457, 2.362, 18.399], [4.537, 7.805, 21.036], [8.859, 9.548, 18.231], [3.165, 7.805, 22.506], [5.638, 1.155, 17.293], [3.036, 6.05, 18.525], [9.037, 5.667, 16.624], [7.117, 2.553, 22.138], [9.719, 0.865, 18.982], [2.889, 2.556, 18.252], [8.422, 6.244, 18.45], [0.722, 0.804, 22.566], [4.262, 2.653, 16.762], [3.165, 4.303, 22.504], [9.784, 0.803, 21.038], [5.377, 4.462, 16.893], [5.973, 7.807, 22.566], [5.646, 2.552, 20.748], [10.061, 9.989, 16.772], [7.433, 0.558, 17.98], [3.52, 6.665, 14.145], [3.06, 8.15, 13.059], [3.123, 6.055, 20.55], [0.96, 5.456, 15.54], [5.649, 6.055, 20.751], [4.532, 0.803, 21.038], [0.724, 4.306, 22.563], [6.358, 5.03, 15.189], [8.372, 9.554, 20.555], [7.12, 9.554, 22.138], [9.782, 4.304, 21.038], [8.415, 7.803, 22.511], [2.269, 6.932, 15.641], [0.724, 7.801, 22.564], [0.206, 4.3, 16.995], [7.325, 6.716, 15.786], [1.637, 4.558, 18.411], [9.662, 7.776, 18.977], [9.379, 4.32, 18.811], [6.578, 5.849, 17.717], [8.371, 6.054, 20.555], [0.399, 6.053, 20.744], [5.972, 4.303, 22.563], [6.688, 2.954, 17.571], [5.558, 0.236, 15.408], [4.536, 4.303, 21.034], [5.971, 0.803, 22.564], [3.118, 2.549, 20.551], [3.163, 0.805, 22.514], [4.276, 4.307, 18.839], [8.368, 2.557, 20.554], [7.833, 8.012, 17.304], [5.651, 9.554, 20.745], [1.478, 8.339, 14.375], [7.268, 2.584, 11.859], [10.244, 0.699, 13.193], [0.498, 1.105, 16.58], [6.908, 4.475, 13.357], [0.527, 1.426, 10.686], [1.508, 2.705, 16.769], [9.917, 2.204, 12.053], [9.804, 5.621, 13.733], [6.267, 9.707, 13.709], [0.392, 10.298, 11.639], [2.396, -0.169, 14.835], [10.496, 9.34, 15.112], [5.808, 0.522, 12.229]]}, "run_times": ["melt and quench of 2 cells with the learned potential PET-MAD, 64 runs (158 atoms): 2,067 to 6,569 s each on 4 vCPUs (AMD EPYC, Intel Xeon).", "r²SCAN relaxation, 126 runs (158 atoms): 96 to 869 s each on 16 vCPUs (AMD EPYC, Intel Xeon).", "HSE06 single point, 4 runs (158 atoms): 362 to 880 s each on 16 vCPUs (AMD EPYC, Intel Xeon)."]}